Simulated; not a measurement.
{"formula": "CuGePS", "space_group": "R3m", "property": "point defect", "of": {"defect": "O on P's site"}, "method": {"name": "HSE06 supercell at one k-point, with the atoms held where r²SCAN left them after a search in PBEsol, and corrected for its size", "program": "VASP 6.6.1, with our DFT code for the band gap and the permittivities, and pydefect 0.10.1 for the correction", "known_error": "Twenty donors' levels were 0.13 eV from measured ones on average, but the eight deeper than 0.1 eV were 0.3 off and the worst 1.2; those tests had no host whose gap r²SCAN closes."}, "notes": ["Charges from +1 to −1 were calculated, in a supercell of 48 atoms whose images lie 9.9 Å apart. There, at one mean-value k-point, away from Γ, VASP relaxed eight defect structures with PBEsol, and then, with r²SCAN, the best at each charge that the defect held. A relaxation stops, often at its first step in the second functional, once it is predicted to gain under 4 meV more in the first or 8 meV in the second, and that gain is counted. One that runs out of steps may have up to 50 meV left. The size correction (after Kumagai and Oba) uses a static permittivity of 11.7 to 13.2 by axis, from our DFT code's perturbation theory with r²SCAN. That functional gives this crystal next to no gap, so the permittivity is a rough one, from a coarse k-mesh that avoids the points of high symmetry.", "The remaining notes are on the crystal's structure and ground state.", "r²SCAN puts Cu's and Ag's filled d levels too high, so such a compound's gap is typically 0.6 to 1.1 eV too narrow, and can close."], "caution": "Some of these results are doubtful; see the notes after them.", "structure": {"cell": {"a": 3.747, "c": 18.463}, "sites": [["Cu", "3a", 0, 0, 0], ["Ge", "3a", 0, 0, 0.4928], ["P", "3a", 0, 0, 0.8798], ["S", "3a", 0, 0, 0.3731]], "relaxed_in": "r²SCAN", "starting_structure": "a calculated one, made by putting other elements into a structure from the Materials Project or the Crystallography Open Database and relaxing it with the learned potential PET-OMat"}, "values": {"host_band_gap_eV": 0.64}, "ground_state": {"method": "r²SCAN", "program": "our DFT code", "energy_above_hull_meV_per_atom": 0, "magnetic_order": "none"}, "notes_on_the_results": {"notes": ["VASP then ran HSE06 on two of the defect's structures and on the perfect cell, with the atoms held. Those are the states that were stable in r²SCAN or might become so, and the hybrid hasn't tested any other charge. The valence-band top is the perfect cell's highest level, moved by r²SCAN's step from its k-point to the true top, and the gap of 0.6 eV is HSE06's by our DFT code.", "As the Fermi level rises through the gap, the defect's charge seems to go from 0 to −1. (0/−1) isn't settled, and came out shallow: no deeper state of its hole was found, and a hydrogen-like model with a calculated band mass of 0.52 free-electron masses binds it by roughly 0.048 eV. No positive state was found to be stable in the gap.", "Counting from the valence-band top, the study from r²SCAN's energies, in the same gap, has (0/−1) shallow, about 0.048 eV from the valence-band top by a hydrogen-like model. Not all of that study's levels are settled.", "At a charge of −1, it has 2 Ge at 1.86 Å, where P had 1 Cu at 2.22 Å and 3 Ge at 2.38 Å (of which 1 Cu is now 3.17 Å away and 1 Ge is now 2.79 Å away), and lies 0.9 Å off the site.", "In HSE06 some of the charge is in a band at a charge of 0, so that state is left out.", "These further numbers aren't settled. A state at a charge of 0 isn't counted, since some of the charge is in a band. If it is counted, then by HSE06's own states, at 0 and −1, (0/−1) lies 0.14 eV above the valence-band top. The energy of so spread a hole depends on the cell. At its one k-point, the perfect crystal's highest filled level lies 0.26 eV below the valence-band top, and the hole gains up to 0.15 eV by exchange with itself.", "With so narrow a gap in r²SCAN the bands are far from parabolic, so the band mass is rough, and so is a shallow level's depth. Only the nearest neighbours are listed, so longer bonds may be left out.", "The study in r²SCAN has this doubt. By a count of its electrons it could be a donor, but no run at a positive charge gave a state that is counted. r²SCAN's valence band lies above HSE06's, and may cover a donor level. So any level near that band may be wrong, and a positive charge may be stable."]}, "run_times": {"this_property": ["Our DFT code, r²SCAN single point, 2 runs (4 atoms): 5 s (108 k-points) and 19 s (2,916 k-points) on 4 vCPUs (AMD EPYC).", "Our DFT code, HSE06 single point with band energies, 2 runs (4 atoms, 196 k-points): 21 s (bands at 1 k-point) and 25 s (bands at 3 k-points) on 16 vCPUs (AMD EPYC).", "Our DFT code, HSE06 single point (4 atoms, 196 k-points): 13 s on 16 vCPUs (AMD EPYC).", "Our DFT code, r²SCAN single point with band energies (4 atoms, 256 k-points, bands at 4 k-points): 6 s on 4 vCPUs (AMD EPYC).", "Our DFT code, r²SCAN DFPT permittivity and Born charges with their ground state (4 atoms, 108 k-points): 81 s on 4 vCPUs (AMD EPYC).", "Our DFT code, r²SCAN DFPT Γ-point phonons with their ground state (4 atoms, 108 k-points): 3.5 min on 4 vCPUs (AMD EPYC).", "pydefect, finite-size charge corrections, 8 runs: 2 to 3 s each on 4 vCPUs, summing to 20 s.", "Its runs, timed or not, include those on the perfect crystal, and the semilocal search for the defect's structures."]}}